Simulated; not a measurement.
{"material": "amorphous Ge₀.₇B₀.₃O₁.₈₅ on Si", "family": "amorphous insulators on silicon, germanium and other cubic channels", "design": {"channel": "Si", "host": "Ge", "guest": "B", "share": 0.3, "nitrogen": 0}, "what": "band alignment of amorphous Ge₀.₇B₀.₃O₁.₈₅ and Si(001), as the mean of 10 stacks", "method": "A stack is periodic, with two abrupt interfaces on Si(001), and has no native oxide, interlayer, hydrogen or fixed charge. The insulator has just enough extra anions to take the electrons of the faces' cut bonds. The insulator was melted and quenched between the faces by the learned potential PET-MAD, with every mass set to 25 u, under restraints that keep the channel whole, its back bonds free of anions, the anions apart and the film unpolarised. Then r²SCAN relaxed it for up to about eight steps at one k-point, with the channel's inner planes held, and lined up the two sides by the potentials at their atoms. The insulator's edges are medians over 6 cells of the glass alone, which PET-MAD quenched and r²SCAN relaxed. They are from PBE0 with 1/ε∞ of exact exchange, in one snapshot of PET-MAD's zero-point and 300 K vibrations. The channel's edges are HSE06's at r²SCAN's lattice, with the valence edge raised as spin–orbit coupling raises r²SCAN's. The code is our DFT code, but for the channel's lattice and spin–orbit shift and the glass's ε∞, which are VASP's. The optical permittivity is from r²SCAN in VASP.", "check_against_measurements": {"summary": "This method failed its check, against internal photoemission from one group on 12 channels and photoemission from seven groups on silicon. Between channels, a change in the insulator's conduction edge over the channel's valence edge was 0.68 eV off (root mean square), where 0.5 was allowed and predicting no change gives 0.70. A change of insulator was 0.69 eV off for electrons, against 0.64, and 0.87 for holes, against 0.92. Without silica, both were about twice as far off as predicting no change. Against internal photoemission, the conduction edges of insulators other than silica lay 0.5 eV too low on silicon, on average, and 0.5 eV too high on germanium. Barriers for holes were 0.7 eV too high on average, and Al₂O₃'s and HfO₂'s on silicon 0.9 to 2.3 eV too high. Nine of the alloy channels weren't compared, SiGe among them. The channel's gap, which the barrier for electrons subtracts, is unchecked, as are the density, the permittivity and the bonds.", "properties": {}}, "caveats": ["The potential feels no long-range field, and it sets where the ions near the interface end up, and so the interface's dipole. Melting eight pairs again in r²SCAN moved their mean barriers by up to 0.7 eV, and the standard errors leave that out.", "A stack has a gap if r²SCAN gives it over 0.3 eV at its one k-point. The others are averaged in, and the mean is unsound if they are the majority.", "By our own rule, a cell is partly crystallised if its cations' strongest Bragg peak is over half a perfect crystal's. Glassy ones have 0.15 to 0.4 of it, and some lie between.", "The hybrid's gaps of these glasses can miss those of real films by about 2 eV either way. Silica's is 9.9 eV against a measured 8.9 (Afanas'ev and Stesmans, 2000)."], "percent_of_stacks_with_a_gap": 20.0, "channel_gap_ev": 1.117, "values": {"electron_barrier_ev": null, "hole_barrier_ev": null, "insulator_gap_ev": 7.677, "density_g_cm3": 3.093, "optical_permittivity": 2.364}, "standard_errors_of_sampling": {"electron_barrier_ev": 0.216, "hole_barrier_ev": 0.213, "insulator_gap_ev": 0.17, "density_g_cm3": 0.04, "optical_permittivity": 0.02}, "standard_deviation_between_stacks_ev": 0.62, "with_the_glass_edges_from": {"r2scan": {"electron_barrier_ev": null, "hole_barrier_ev": null}, "hse06": {"electron_barrier_ev": null, "hole_barrier_ev": null}, "dielectric_dependent_pbe0_at_rest": {"electron_barrier_ev": null, "hole_barrier_ev": null}}, "partly_crystallised_but_counted_with_the_rest": {"stacks": "0 of 10", "cells_of_the_glass": "0 of 6"}, "definitions": "The barrier for holes is the channel's valence edge less the insulator's, and that for electrons is the insulator's conduction edge less the channel's. By our own rule, the glass's valence edge passes over one filled level for every 20 anions, which in oxides usually puts it 0.2 to 0.7 eV under the highest, and with nitrogen can put it further. Its conduction edge passes over up to as many empty levels that are spread over fewer than ten atoms.", "notes_on_the_results": {"why_null": "Most of this design's stacks have no gap, so charge can cross their interfaces and pin the line-up. The mean barriers are left null, as are those of each stack with no gap."}, "run_times": ["r²SCAN and HSE06 on the channel's crystal in our DFT code (8 atoms): 26 s on 16 vCPUs (Intel Xeon).", "melt, quench and vibrations of the glass with PET-MAD, 6 runs (114 atoms): 2,451 to 2,650 s each on 4 vCPUs (AMD EPYC).", "r²SCAN relaxation of the glass in our DFT code, 6 runs (114 atoms): 265 to 439 s each on 16 vCPUs (AMD EPYC, Intel Xeon).", "levels of the glass in our DFT code, once with HSE06 and twice with dielectric-dependent PBE0, 6 runs (114 atoms): 340 to 924 s each on 16 vCPUs (AMD EPYC, Intel Xeon).", "melt and quench of the insulator on the channel with PET-MAD, 10 runs (235 atoms): 533 to 1,844 s each on 16 vCPUs (AMD EPYC, Intel Xeon).", "r²SCAN relaxation of the stack in our DFT code, 10 runs (235 atoms): 141 to 675 s each on 16 vCPUs (AMD EPYC, Intel Xeon)."]}